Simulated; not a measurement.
{"formula": "Hf2BSb", "space_group": "P6_3/mmc", "property": "Mössbauer parameters", "of": {"nucleus": "121Sb"}, "method": {"name": "r²SCAN", "program": "dft", "known_error": "In our tests its isomer shifts missed 16 measured ones by 0.5 mm/s on average, and its quadrupole couplings missed 83 measured ones of various elements, three of them Sb's, by 10% in the median."}, "notes": ["The parameters are for atoms at rest. Velocities are for the γ ray of 37.13 keV. The coupling is eQVzz, for the ground level's tabulated quadrupole moment Q of −543 mb (Stone, IAEA, INDC(NDS)-0833, 2021).", "The isomer shift is against InSb, from the density at the nucleus by a straight line that is fitted to the measured shifts of 16 sites. In our tests that line put InSb itself at +0.47 mm/s, and not at zero. How well it ranks similar crystals hasn't been tested.", "Spin–orbit coupling is left out, which can move the gradients at and beside Hf and Sb. In our tests it moved some heavy elements' by next to nothing, and Bi's in Bi₂Se₃ by over half."], "values": {"sites": {"Sb": {"isomer_shift_mm_per_s": 0.49, "quadrupole_coupling_mm_per_s": 10.07, "Vzz_1e21_V_per_m2": -23.0, "asymmetry": 0, "Vzz_axis": "along c"}}}, "structure": {"cell": {"a": 3.512, "c": 13.801}, "sites": [["Hf", "4f", "1/3", "2/3", 0.5907], ["B", "2a", 0, 0, 0], ["Sb", "2c", "1/3", "2/3", 0.25]], "relaxed_in": "r²SCAN", "starting_structure": "a calculated one from the Open Quantum Materials Database"}, "ground_state": {"method": "r²SCAN", "program": "dft", "energy_above_hull_meV_per_atom": 69, "magnetic_order": "none"}, "notes_on_the_results": {"notes": ["By Löwdin's projections, Sb's valence shell holds 1.55 s and 3.54 p electrons, of which the p orbital along the axis of Vzz holds 1.32 electrons, and the two across it 1.11 each on average. These counts move charge from anions to cations, so they compare only between sites with like neighbours, and to about 0.03 electron. In our tests such counts followed large changes of a gradient, but not always those of about 10%. In a few test crystals an s electron was worth about −19 mm/s of shift, and a p electron +1."]}, "run_times": {"this_property": ["r²SCAN single point with electric field gradients (8 atoms, 3,174 k-points): 13 s on 16 vCPUs (AMD EPYC).", "r²SCAN single point with electric field gradients (8 atoms, 1,620 k-points): 13 s on 4 vCPUs (AMD EPYC).", "r²SCAN single point (8 atoms, 784 k-points): 12 s on 4 vCPUs (AMD EPYC).", "Together these used 5.1 vCPU-minutes."]}}